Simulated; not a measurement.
{"formula": "CaYAuGa", "space_group": "P4mm", "property": "Bader charges", "method": {"name": "r²SCAN, with Bader's analysis of the density", "program": "our DFT code", "known_error": "In our tests on over 100 crystals, our DFT code's and VASP's mean charges of an element differed by 0.01 e in the median, and by about 0.3 e at most, in perchlorates, where our DFT code's match a calculation with all the electrons."}, "notes": ["A Bader charge is not an oxidation state: in a salt it's usually smaller, and in an alloy it also counts how the atoms share the space.", "Our own script averages the atoms' charges, and gives any maximum of the density on a bond between two like atoms of a non-metal or metalloid to those atoms.", "Electrons between the atoms, as in an electride, count as an atom's unless the density has a maximum there.", "The values leave out spin–orbit coupling."], "values": {"mean_charges_e": {"Ca": 1.36, "Y": 1.63, "Au": -1.64, "Ga": -1.34}, "mean_basin_volumes_Å3": {"Ca": 14.6, "Y": 16.1, "Au": 32.6, "Ga": 30.9}}, "structure": {"cell": {"a": 3.608, "c": 7.233}, "sites": [["Ca", "1a", 0, 0, 0], ["Y", "1a", 0, 0, 0.4929], ["Au", "1b", 0.5, 0.5, 0.2669], ["Ga", "1b", 0.5, 0.5, 0.7319]], "relaxed_in": "r²SCAN", "starting_structure": "a calculated one from the Alexandria database"}, "ground_state": {"method": "r²SCAN", "program": "our DFT code", "energy_above_hull_meV_per_atom": 83, "magnetic_order": "none"}, "run_times": {"this_property": ["Our DFT code, r²SCAN single point with Bader charges (4 atoms, 2,250 k-points): 40 s on 4 vCPUs (Intel Xeon)."]}}